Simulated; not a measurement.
{"formula": "MnSbF4", "space_group": "I4_1/amd", "property": "Bader charges", "method": {"name": "r²SCAN+U (U = 1.7 eV on Mn), with Bader's analysis of the density", "program": "our DFT code", "known_error": "In our tests on over 100 crystals, our DFT code's and VASP's mean charges of an element differed by 0.01 e in the median, and by about 0.3 e at most, in perchlorates, where our DFT code's match a calculation with all the electrons."}, "notes": ["A Bader charge is not an oxidation state: in a salt it's usually smaller, and in an alloy it also counts how the atoms share the space.", "Our own script averages the atoms' charges, and gives any maximum of the density on a bond between two like atoms of a non-metal or metalloid to those atoms.", "The values leave out spin–orbit coupling.", "The remaining notes are on the crystal's structure and ground state.", "In our tests on five chlorides and bromides, the gap in r²SCAN with a U was up to 1.5 eV too narrow. We have tested no fluoride, whose gap may be several eV too narrow.", "r²SCAN+U can choose the wrong magnetic order, or give one to a crystal that really has none."], "structure": {"origin_choice": 2, "cell": {"a": 8.003, "c": 5.961}, "sites": [["Mn", "4a", 0, 0.75, 0.125], ["Sb", "4b", 0, 0.25, 0.375], ["F", "16h", 0, 0.0136, 0.7375]], "relaxed_in": "r²SCAN+U (U = 1.7 eV on Mn)", "starting_structure": "a calculated one from the Alexandria database"}, "values": {"mean_charges_e": {"Mn": 1.53, "Sb": 1.66, "F": -0.8}, "mean_basin_volumes_Å3": {"Mn": 11.5, "Sb": 18.4, "F": 16.2}}, "ground_state": {"method": "r²SCAN+U", "program": "our DFT code", "energy_above_hull_meV_per_atom": 373, "magnetic_order": "antiferromagnetic"}, "run_times": {"this_property": ["Our DFT code, r²SCAN+U single point with Bader charges (12 atoms, 256 k-points, spin-polarised): 66 s on 4 vCPUs (AMD EPYC)."]}}